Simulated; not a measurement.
{"formula": "TaSe2", "space_group": "R3m", "property": "magnetic ordering temperature, exchange couplings and magnons", "method": {"name": "r²SCAN linear response, with a classical Monte Carlo", "program": "The DFT code and UppASD 6.0.2"}, "notes": ["These values belong to the calculated collinear order, which may well not be the real one, and another order would have others.", "The spins are turned slightly, with all the electrons free to relax, and the energy is mapped on E = −Σ J e·e over pairs of unit vectors, so a positive J favours parallel spins.", "The Curie–Weiss temperature is much rougher than an ordering temperature, and can have the wrong sign where couplings compete.", "A coupling's neighbours are the number of such pairs that an atom of its first site has, on average.", "With the same couplings, quantum spins S would have mean-field and Curie–Weiss temperatures (S + 1)/S times as large as these classical ones.", "The values leave out spin–orbit coupling.", "The remaining notes are on the crystal's structure and ground state.", "The ground state's two gaps alone don't show whether spin–orbit coupling has inverted the bands.", "The magnetic orders were compared without spin–orbit coupling, which is strong on Ta, and can change which is lowest.", "r²SCAN+rVV10 can choose the wrong magnetic order, or give one to a crystal that really has none."], "caution": "Some of these results are doubtful; see the notes after them.", "values": {"neel_temperature_K": 183, "mean_field_temperature_K": 331, "curie_weiss_temperature_K": 89, "model_keeps_the_order": true, "magnon_bandwidth_meV": 232, "mean_spins_with_what_they_induce_μB": {"Ta": 1.3}, "chief_couplings": [{"pair": "Ta–Ta", "distance_Å": 3.45, "neighbours": 2, "spins": "parallel", "J_meV": 31.8}, {"pair": "Ta–Ta", "distance_Å": 5.98, "neighbours": 2, "spins": "opposed", "J_meV": 3.5}, {"pair": "Ta–Ta", "distance_Å": 6.79, "neighbours": 4, "spins": "parallel", "J_meV": 0.25}, {"pair": "Ta–Ta", "distance_Å": 6.9, "neighbours": 2, "spins": "parallel", "J_meV": -9.7}, {"pair": "Ta–Ta", "distance_Å": 6.9, "neighbours": 4, "spins": "opposed", "J_meV": -3.3}, {"pair": "Ta–Ta", "distance_Å": 9.13, "neighbours": 4, "spins": "opposed", "J_meV": -5.4}, {"pair": "Ta–Ta", "distance_Å": 11.96, "neighbours": 2, "spins": "parallel", "J_meV": -2.1}, {"pair": "Ta–Ta", "distance_Å": 11.96, "neighbours": 4, "spins": "opposed", "J_meV": 0.8}]}, "structure": {"cell": {"a": 3.452, "c": 19.481}, "sites": [["Ta", "3a", 0, 0, 0], ["Se", "3a", 0, 0, 0.2479], ["Se", "3a", 0, 0, 0.419]], "relaxed_in": "r²SCAN+rVV10", "starting_structure": "a calculated one from the Materials Project"}, "ground_state": {"method": "r²SCAN+rVV10", "program": "dft", "energy_above_hull_meV_per_atom": 0, "magnetic_order": "antiferromagnetic"}, "notes_on_the_results": {"notes": ["In this calculation it is an insulator, with a gap of 0.22 eV. That is judged on a k-mesh, between whose points so narrow a gap may close. The moment on Ta (0.19 μB) counts as induced, and not as a spin. Induced moments are by Hirshfeld's partitioning.", "All of one atom's couplings add up to: Ta +66.5 meV. In such a sum each counts as positive where it favours this order. The model fades them out between 7 and 14 Å, and each sum is of the faded ones, though the chief couplings are given whole. Pairs that the crystal's symmetry relates have different couplings in this order, which no Heisenberg model on a rigid lattice would give. The couplings are therefore averaged for all but the magnons, and then add up to: Ta +85.7 meV. In the model, parallel spins lie 31 meV per spin above this order, with the structure held.", "In the model this order is stable against every small turn, so no spiral, canting or other order lies lower.", "In one direction its order has next to no stiffness, since its layers or chains are hardly coupled or since couplings cancel, and a lone layer or chain of such spins never quite orders. So the Monte Carlo's figure is only an estimate: the temperature at which the order spreads across the finite sample that was simulated, or across one of its layers. Whether and where the real crystal orders would depend on its anisotropy and on quantum fluctuations, which are left out.", "The magnons are from linear spin-wave theory without anisotropy, and long waves travel at 30 km/s in the fastest direction and 4.1 in the slowest. But the long waves depend too much on distant couplings for that to be given as a value. The highest magnons lie above this calculation's gap of about 0.22 eV, though the theory assumes that they lie far below the electrons' own excitations. So their bandwidth may be far too high.", "The response is on a k-mesh of 135 points, with a smearing of 0.05 eV.", "Moments on 4d and 5d elements, here Ta, often shrink when they're turned far, which this model leaves out.", "The remaining notes are on the crystal's structure and ground state.", "In its magnetic order, a distortion shifts atoms by up to 0.01 Å, which is averaged out in the structure that is given.", "Calculated moments can open a gap as narrow as this crystal's in one that is really a metal, as r²SCAN's do in TaSe₂, though a real gap may also be wider."]}, "run_times": {"this_property": ["r²SCAN single point (12 atoms, 80 k-points, spin-polarised, light settings): 44 s on 4 vCPUs (AMD EPYC).", "r²SCAN single point with exchange couplings (12 atoms, 135 k-points, spin-polarised): 15 min on 16 vCPUs (Intel Xeon).", "UppASD, classical Heisenberg Monte Carlo temperature scan with the model's ground state and spin waves (2 spins and 88 couplings per cell, supercells of some thousands of spins): 2.0 min on 2 vCPUs (AMD EPYC).", "Together these used 4.1 vCPU-hours."]}}